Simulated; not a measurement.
{"formula": "SnF4", "space_group": "I4_1/amd", "property": "surface energy and band edges", "of": {"face": "(1 0 0)", "termination": "F, with SnF2 at 1.96 Å beneath it as cut"}, "method": {"name": "r²SCAN on a slab, with HSE06 for the band edges that are marked so", "program": "dft", "known_error": "In our tests on ten faces, ionisation energies were on average 0.4 eV off in HSE06 and 0.8 in r²SCAN, and up to 1.1 and 1.7 too low (MgO), and seven faces' affinities 0.3 and 0.4 eV off on average, and up to 0.9 and 1.2; the surface energy is untested."}, "notes": ["The band edges are the crystal's own, and leave out the face's states in the gap.", "The cut isn't flat, but goes round some atoms.", "The cut breaks 10.8 Sn–F (2.21 Å) bonds per nm², for the two new faces together.", "The slab is bare and stoichiometric. A learned potential (PET-OMat) chose its cut and starting positions, from which r²SCAN relaxed it, with its middle held. A reconstruction may have been missed.", "The values leave out spin–orbit coupling.", "The remaining notes are on the crystal's structure and ground state.", "The gap of a halide in r²SCAN is typically 25 to 35% too narrow, by our tests."], "values": {"surface_energy_J_per_m2": 0.28, "ionisation_energy_eV": 11.69, "electron_affinity_eV": 7.31, "ionisation_energy_hse06_eV": 12.84, "electron_affinity_hse06_eV": 7.11, "gap_at_face_eV": 3.94, "filled_surface_states_above_valence_top_eV": 0.45, "tensile_surface_stress_averaged_over_directions_N_per_m": -1.1, "outer_atoms_move_out_from_slab_middle_A": {"F": -0.21}}, "structure": {"origin_choice": 2, "cell": {"a": 6.36, "c": 5.83}, "sites": [["Sn", "4a", 0, 0.75, 0.125], ["F", "16h", 0, 0.0574, 0.1915]], "relaxed_in": "r²SCAN", "starting_structure": "a calculated one from the Open Quantum Materials Database", "slab": {"atoms": 60, "thickness_A": 19.1, "surface_cell": {"a": 5.83, "b": 6.36, "gamma": 90.0}}}, "ground_state": {"method": "r²SCAN", "program": "dft", "energy_above_hull_meV_per_atom": 7, "magnetic_order": "none"}, "notes_on_the_results": {"notes": ["The remaining notes are on the crystal's structure and ground state.", "The crystal lies 7 meV per atom above another structure of this formula, a measured one (COD 1528582) in space group I4/mmm."]}, "run_times": {"this_property": ["The learned potential PET-OMat, first guess at the structure, which DFT may not use (10 atoms): 9 s on 4 vCPUs (AMD EPYC).", "The learned potential PET-OMat, screening and relaxations of candidate slabs, 3 runs (at most 128 atoms): from 73 s (1 face) to 6.7 min (13 faces) on 16 vCPUs (AMD EPYC), summing to 10 min.", "r²SCAN relaxation in a fixed cell, 6 runs (cell with vacuum): from 9 s (40 atoms, 9 k-points, 6 steps) to 27 s (80 atoms, 6 k-points, 7 steps) on 16 vCPUs, summing to 1.9 min.", "r²SCAN single point, 8 runs: from 4 s (10 atoms, 128 k-points) to 48 s (50 atoms, 6 k-points, cell with vacuum) on 4 vCPUs, summing to 2.9 min.", "r²SCAN single point, 4 runs (cell with vacuum): from 11 s (50 atoms, 12 k-points) to 18 s (80 atoms, 12 k-points) on 16 vCPUs, summing to 59 s.", "r²SCAN single point with band energies, 3 runs (cell with vacuum): from 20 s (50 atoms, 16 k-points, bands at 24 k-points) to 42 s (80 atoms, 12 k-points, bands at 22 k-points) on 16 vCPUs, summing to 98 s.", "r²SCAN single point with band energies, 2 runs (10 atoms, bands at 1 k-point): 3 s (45 k-points) and 3 s (4×4×4 k-mesh) on 4 vCPUs (AMD EPYC).", "HSE06 single point with band energies (10 atoms, 45 k-points, bands at 2 k-points): 6 s on 16 vCPUs (AMD EPYC).", "HSE06 single point, 3 runs (cell with vacuum): from 38 s (40 atoms, 6 k-points) to 57 s (50 atoms, 6 k-points) on 16 vCPUs, summing to 2.2 min.", "Together these used 4.8 vCPU-hours.", "These runs were for 3 cuts of its faces together."]}}